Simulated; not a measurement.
{"formula": "C11H17ClPd", "space_group": "P-1", "property": "spin–orbit splittings at the band edges", "method": {"name": "r²SCAN with spin–orbit coupling", "program": "dft", "known_error": "In our tests on 11 semiconductors with no atom heavier than tellurium, r²SCAN's split-off energies were typically 5% under the measured ones (in Carrier and Wei, arXiv:cond-mat/0403409), while its gaps are usually too narrow, and its spin splittings have had only one test against measurement (Sakano et al., arXiv:1205.3005)."}, "notes": ["The bands, and so the gap, were made self-consistent with spin–orbit coupling, with no atom moved.", "The crystal has an inversion, which with time reversal keeps every level twofold, so no band's spins are split.", "Coordinates of k are in the reciprocal axes of the conventional cell.", "The remaining notes are on the crystal's structure and ground state.", "In a crystal of molecules, the gap in r²SCAN+rVV10 was typically 35 to 45% narrower than by G₀W₀ in our tests."], "values": {"r²SCAN_gap_without_the_coupling_eV": 3.18, "r²SCAN_gap_with_the_coupling_eV": 3.16, "valence_top_at": "zone-boundary point k = (0.5, −0.5, 0)", "conduction_bottom_at": "near k = (−0.04, 0.42, 0.12)", "valence_spin_splitting_meV": 0, "valence_spin_splitting_coefficient_α_eV_Å": 0, "conduction_spin_splitting_meV": 0, "conduction_spin_splitting_coefficient_α_eV_Å": 0}, "structure": {"cell": {"a": 6.565, "b": 7.286, "c": 10.968, "alpha": 81.36, "beta": 73.94, "gamma": 89.95}, "sites": [["Pd", "2i", 0.1625, 0.055, 0.1019], ["C", "2i", 0.0413, 0.6412, 0.7438], ["C", "2i", 0.1643, 0.2626, 0.2249], ["C", "2i", 0.2176, 0.7299, 0.3827], ["C", "2i", 0.224, 0.1576, 0.3381], ["C", "2i", 0.3144, 0.3094, 0.106], ["C", "2i", 0.3387, 0.7247, 0.242], ["C", "2i", 0.3808, 0.9308, 0.1848], ["C", "2i", 0.386, 0.8566, 0.4062], ["C", "2i", 0.4015, 0.0247, 0.2996], ["C", "2i", 0.4131, 0.2548, 0.6317], ["C", "2i", 0.4473, 0.3488, 0.7431], ["H", "2i", 0.0338, 0.541, 0.6796], ["H", "2i", 0.0741, 0.5657, 0.8291], ["H", "2i", 0.0622, 0.79, 0.3945], ["H", "2i", 0.0818, 0.0797, 0.4015], ["H", "2i", 0.1736, 0.7396, 0.6928], ["H", "2i", 0.1979, 0.5933, 0.4429], ["H", "2i", 0.2661, 0.6432, 0.1888], ["H", "2i", 0.2653, 0.2572, 0.3945], ["H", "2i", 0.2776, 0.4132, 0.0341], ["H", "2i", 0.2687, 0.1649, 0.6618], ["H", "2i", 0.3182, 0.3144, 0.8312], ["H", "2i", 0.3524, 0.8958, 0.5019], ["H", "2i", 0.4008, 0.3584, 0.551], ["H", "2i", 0.4608, 0.5003, 0.7173], ["H", "2i", 0.4441, 0.9008, 0.7252], ["H", "2i", 0.4812, 0.2824, 0.0931], ["H", "2i", 0.4757, 0.048, 0.8966], ["Cl", "2i", 0.0942, 0.7906, 0.0121]], "relaxed_in": "r²SCAN+rVV10", "starting_structure": "a measured one from the Crystallography Open Database"}, "ground_state": {"method": "r²SCAN+rVV10", "program": "dft", "energy_above_hull_meV_per_atom": 97, "magnetic_order": "none"}, "notes_on_the_results": {"notes": ["Without the coupling, neither edge is a threefold level that lies clear of the other bands, so no split-off energy is given."]}, "run_times": {"this_property": ["r²SCAN single point, 2 runs (60 atoms): 6 s (24 k-points) and 12 s (90 k-points) on 16 vCPUs.", "r²SCAN single point with band energies, 3 runs (60 atoms, 24 k-points): from 7 s (bands at 15 k-points) to 35 s (bands at 109 k-points) on 16 vCPUs, summing to 75 s.", "r²SCAN+SOC single point with band energies (60 atoms, 24 k-points, with a search for the band edges over many further k-points): 45 s on 16 vCPUs (Intel Xeon).", "Together these used 37 vCPU-minutes."]}}